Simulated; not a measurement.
{"series": "The prismatic stacking fault on (1 1 -2 0), with a shift of 1/2[1 -1 0 1] in hexagonal-diamond crystals", "what_changes": "the crystal", "about": "These values are gathered from the members' own records, and the series may have further members that aren't given here. A pair of members is compared in the methods that have both. The methods disagree on it if two put it in opposite orders, each by more than any stated margin, and it's otherwise too close to tell if one is within that margin. Signs are counted likewise. A percentage is null where the mean size is within the margin. Agreement between methods doesn't show that they're right.", "quantities": [{"quantity": "the fault's energy, in mJ/m²", "methods_and_checks": ["r²SCAN relaxed a member in the DFT code, with plane waves and PAW, and any other functional is a single point on that structure, scaled to its own volume but for HSE06 and TASK. Boundaries of this sort haven't been checked against measurements."], "members": [{"member": "Si", "r2SCAN": 585.0, "HSE06": 560.0, "PBEsol": 533.0, "LDA": 560.0}, {"member": "Ge", "note": "In HSE06 the DFT code warned of gap_may_close. That is a numerical caution on a cell with little or no gap, and not a finding.", "r2SCAN": 504.0, "HSE06": 489.0, "PBEsol": 440.0, "LDA": 477.0}], "agreement": {"margin": 2.0, "all methods": {"on_each_member's_sign": {"agree": 2, "disagree": 0}, "on_each_pair's_order": {"agree": 1, "disagree": 0}}, "HSE06 against r2SCAN": {"on_each_member's_sign": {"agree": 2, "disagree": 0}, "on_each_pair's_order": {"agree": 1, "disagree": 0}, "mean_difference": -20.0, "mean_absolute_difference_as_percent_of_the_mean_size": 3.7, "mean_absolute_difference_in_changes_between_members_as_percent_of_their_mean_size": 12.3}, "PBEsol against r2SCAN": {"on_each_member's_sign": {"agree": 2, "disagree": 0}, "on_each_pair's_order": {"agree": 1, "disagree": 0}, "mean_difference": -58.0, "mean_absolute_difference_as_percent_of_the_mean_size": 10.7, "mean_absolute_difference_in_changes_between_members_as_percent_of_their_mean_size": 14.8}, "LDA against r2SCAN": {"on_each_member's_sign": {"agree": 2, "disagree": 0}, "on_each_pair's_order": {"agree": 1, "disagree": 0}, "mean_difference": -26.0, "mean_absolute_difference_as_percent_of_the_mean_size": 4.8, "mean_absolute_difference_in_changes_between_members_as_percent_of_their_mean_size": 2.5}}}, {"quantity": "the narrowing of the gap in the repeated cell, in eV", "methods_and_checks": ["Repeating the fault confines an edge that it doesn't bind, which lessens a narrowing or makes it negative. A lone fault has no such part. r²SCAN relaxed a member in the DFT code, with plane waves and PAW, and any other functional is a single point on that structure, scaled to its own volume but for HSE06 and TASK. Against 12 measured falls of an exciton's energy at stacking faults, HSE06's narrowing had a median error of 23% (0.03 eV). It was within 15% for six of seven faults in 4H-SiC and 78% too large for the (4,1) fault, and 31 to 52% too small in GaN, ZnO and GaAs. Other boundaries' levels weren't checked. Cells half as long again moved five narrowings by 0.02 eV (14%) on average, and more than doubled 3C-SiC's, which is polar."], "members": [{"member": "Si", "HSE06": 0.05, "r2SCAN": 0.058, "TASK": 0.083}, {"member": "Ge", "note": "In HSE06 the DFT code warned of gap_may_close. That is a numerical caution on a cell with little or no gap, and not a finding.", "HSE06": 0.028, "r2SCAN": 0.032, "TASK": 0.059}], "agreement": {"margin": 0.01, "all methods": {"on_each_member's_sign": {"agree": 2, "disagree": 0}, "on_each_pair's_order": {"agree": 1, "disagree": 0}}, "r2SCAN against HSE06": {"on_each_member's_sign": {"agree": 2, "disagree": 0}, "on_each_pair's_order": {"agree": 1, "disagree": 0}, "mean_difference": 0.006, "mean_absolute_difference_as_percent_of_the_mean_size": 15.4, "mean_absolute_difference_in_changes_between_members_as_percent_of_their_mean_size": 18.2}, "TASK against HSE06": {"on_each_member's_sign": {"agree": 2, "disagree": 0}, "on_each_pair's_order": {"agree": 1, "disagree": 0}, "mean_difference": 0.032, "mean_absolute_difference_as_percent_of_the_mean_size": 82.1, "mean_absolute_difference_in_changes_between_members_as_percent_of_their_mean_size": 9.1}}}]}